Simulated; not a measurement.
{"material": "amorphous Hf₅₇Sc₄₃ oxide", "nominal_atomic_percent": {"Hf": 20.47, "O": 64.09, "Sc": 15.44}, "how_its_cells_were_made": "The learned potential PET-MAD-S 1.6 cooled 6 melts of about 103 atoms (starting temperature 3900 to 4500 K) at 86 to 300 K/ps, with its pressure corrected to DFT's, to 45% of their starting temperature, and then to 300 K in a few ps. VASP, in r²SCAN+rVV10 without spin, then relaxed each glass's atoms and volume at 0 K. Springs kept the hot anions from pairing. So fast a quench leaves more disorder than a real glass has, and the composition may really crystallise or unmix.", "cell": "Number 5 of 6. One cell's values scatter about the glass's.", "atoms_in_the_cell": {"Hf": 21, "O": 66, "Sc": 16}, "structure": {"method": "A learned potential's quench, last relaxed in r²SCAN+rVV10 by our DFT code.", "cubic_cell_side_angstrom": 10.65, "positions_angstrom": {"Hf": [[3.26, 6.12, 7.04], [6.9, 1.68, 4.52], [9.14, 3.05, 9.93], [8.45, 9.49, 5.75], [2.58, 4.12, 9.7], [1.92, 1.01, 9.25], [10.64, 5.29, 0.98], [3.37, 6.86, 0.9], [0.7, 4.1, 6.89], [1.48, 2.33, 1.66], [9.1, 0.61, 2.21], [9.58, 8.16, 2.4], [8.56, 6.07, 8.48], [6.02, 9.2, 3.7], [6.74, 8.4, 0.45], [6.48, 0.52, 8.14], [5.15, 0.73, 0.49], [4.12, 2.92, 6.71], [2.11, 8.22, 4.15], [7.45, 5.31, 2.13], [9.61, 6.5, 5.26]], "O": [[4.2, 8.58, 4.55], [2.91, 3.2, 2.95], [8.99, 1.39, 0.41], [2.95, 2.41, 0.15], [8.23, 1.54, 8.69], [2.55, 10.28, 7.95], [7.76, 4.41, 9.17], [1.84, 9.71, 5.42], [5.18, 9.44, 7.67], [7.23, 7.42, 9.2], [8.68, 5.25, 3.77], [0.27, 4.89, 5.01], [2.42, 0.61, 2.63], [0.92, 0.67, 0.38], [10.12, 5.76, 7.14], [8.09, 9.7, 7.83], [5.25, 2.87, 4.93], [5.94, 4.88, 3.48], [0.67, 4.17, 2.54], [6.55, 10.19, 9.99], [4.73, 1.15, 7.28], [2.09, 7.78, 7.61], [10.41, 8.7, 9.05], [0.23, 7.22, 1.3], [7.81, 10.47, 3.78], [3.48, 10.52, 10.44], [8.55, 8.0, 4.13], [5.93, 7.43, 2.65], [10.65, 1.73, 3.03], [4.14, 4.93, 0.11], [2.26, 8.2, 10.39], [0.06, 9.82, 2.66], [10.03, 5.81, 9.77], [2.72, 6.55, 5.02], [7.44, 0.78, 6.23], [2.9, 1.43, 5.43], [3.47, 5.71, 2.64], [5.25, 0.29, 4.48], [8.1, 7.01, 1.3], [0.55, 3.39, 10.62], [0.36, 7.27, 3.9], [6.6, 8.66, 5.59], [10.04, 3.24, 8.11], [0.09, 0.55, 8.4], [4.86, 7.88, 0.07], [8.93, 4.24, 1.1], [2.77, 8.3, 2.29], [6.04, 3.58, 7.27], [10.08, 0.11, 5.8], [8.63, 9.5, 1.05], [6.34, 4.31, 0.86], [7.7, 6.2, 6.57], [1.72, 5.33, 8.23], [5.69, 1.99, 9.67], [0.2, 2.49, 5.62], [5.12, 6.02, 5.98], [1.83, 5.71, 0.11], [2.17, 2.66, 8.12], [5.18, 1.97, 2.08], [4.48, 7.03, 8.28], [2.67, 4.23, 5.92], [9.9, 8.22, 6.34], [8.19, 3.1, 5.46], [8.12, 2.26, 3.02], [4.03, 4.37, 8.27], [5.89, 9.93, 1.75]], "Sc": [[4.75, 6.51, 4.05], [3.68, 8.79, 8.99], [6.66, 4.58, 5.71], [4.68, 4.01, 1.94], [9.3, 1.72, 6.91], [6.14, 7.64, 7.3], [5.78, 4.01, 9.42], [3.9, 1.57, 3.66], [1.85, 9.76, 1.22], [9.18, 10.29, 9.51], [1.0, 0.84, 4.7], [2.04, 4.81, 3.97], [0.65, 9.43, 7.27], [3.85, 10.31, 6.17], [0.93, 7.11, 9.26], [9.68, 3.42, 3.98]]}}, "density": {"method": "The volume that VASP's r²SCAN+rVV10 gave after the learned potential's quench.", "known_error": "It was 4% from the measured density (root mean square) in 45 oxide glasses and dense films.", "g_per_cm3": 7.59}, "thermal_conductivity": {"method": "Calculated by the harmonic theory of Allen and Feldman, in r²SCAN+rVV10 without spin, by our plane-wave PAW DFT code. That relaxed the cell's atoms again at its volume, to 0.003 eV/Å, and found its force constants by perturbation theory, at 500 eV and Γ. They were interpolated to 4×4×4 wavevectors, with the long-ranged forces of the Born charges. A mode's diffusivity sums its couplings to the others by the heat flux, and we gave that sum's delta function a Gaussian's standard deviation of 1.1 meV, which is four spacings of the lower half of the modes. The modes have Bose–Einstein statistics, and the structure is frozen at every temperature. Anharmonicity, the long free paths of sound waves, any electrons' heat and a film's interfaces are left out.", "known_error": "It usually reads low, and it failed its check on films. For about 55 bulk oxide glasses at room temperature, it gave a median 0.8 of the measured value, and 0.65 to 1.1 for eight in ten. About a quarter of those were measured as diffusivities, which we multiplied by our own heat capacities. For 19 oxide and nitride films the median was 0.8 too, but that range was 0.5 to 1.6, and it predicted the changes between one laboratory's films no better than assuming none. In–Zn and In–Ga–Zn oxides read 0.45 to 0.75, and no oxide of Hf or Zr could be checked. Other temperatures are nearly unchecked, and the cold values can be much lower still, as Si₃N₄'s was at 100 K.", "cautions": ["Some of these results are doubtful; see the notes after them."], "at_300_k_w_per_m_k": 1.01, "along_x_y_and_z_at_300_k_w_per_m_k": [0.972, 1.06, 0.985], "by_temperature_w_per_m_k": {"100 K": 0.472, "150 K": 0.671, "200 K": 0.822, "250 K": 0.929, "300 K": 1.01, "400 K": 1.1, "500 K": 1.15, "600 K": 1.18}, "notes_on_the_results": {"cautions": ["In this cell, the Bragg reflections are near or over our limit for a glass, so there may be some crystalline order.", "In this cell, some interpolated modes away from Γ are imaginary, and are left out.", "In this cell, halving or doubling the Gaussian changes the value at 100 K by 16%."]}}, "dielectric_response": {"method": "Perturbation theory in r²SCAN+rVV10 by our DFT code, on a shifted 2×2×2 mesh, with the ions' part from the harmonic modes at Γ. One soft mode can dominate that part in a cell.", "known_error": "These weren't themselves checked against measurements. In 356 oxide cells both constants were a median 2% above those of a method in VASP, whose static constant erred by about 25% against measured oxides. That one was 1.6 to 1.8 times too high for five of nine films with much La or Zr, and only 0.4 to 0.6 of the four highest measured constants, those of Nb₂O₅, SrTa₂O₆, LaLuO₃ and a bismuth borate.", "electronic_dielectric_constant": 4.52, "static_dielectric_constant": 20.5, "mean_born_charges_e": {"Hf": 4.96, "O": -2.5, "Sc": 3.81}}, "notes_on_the_results": {"remarks": ["2 of the 6 melts showed Bragg peaks at first, and ended amorphous only when cooled again, faster."]}, "run_times": ["r²SCAN+rVV10 relaxation, perturbation theory with a field and Allen–Feldman sums in our DFT code (103 atoms): 803 s on 16 vCPUs (AMD EPYC)."]}